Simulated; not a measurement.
{"formula": "K4(H3PO4)(HSO4)2(SO4)", "space_group": "P1", "property": "band gap under pressure", "method": {"name": "r²SCAN, from cells of slightly less and more volume with the shape and atoms relaxed, at 0 K", "program": "dft", "known_error": "In our tests of r²SCAN on nine mostly stiff crystals without moments, the gap's dE/d ln V was on average 1.0 eV from the measured one and its dE/dP 7 meV per GPa, though a soft crystal's error per GPa can be many times that."}, "notes": ["The remaining notes are on the crystal's structure and ground state.", "The gap in r²SCAN is typically 20 to 30% too narrow, by our tests."], "values": {"gap_slope_with_pressure_meV_per_GPa": 148, "gap_slope_with_log_volume_eV": -3.74, "least_direct_gap_slope_with_log_volume_eV": -3.75, "hydrostatic_bulk_modulus_GPa": 25.2}, "structure": {"cell": {"a": 7.181, "b": 7.519, "c": 7.595, "alpha": 70.97, "beta": 88.08, "gamma": 86.21}, "sites": [["K", "1a", 0, 0, 0], ["K", "1a", 0.0646, 0.4779, 0.4498], ["K", "1a", 0.3642, 0.5411, 0.8853], ["K", "1a", 0.6977, 0.9163, 0.5622], ["H", "1a", 0.2779, 0.156, 0.2572], ["H", "1a", 0.4003, 0.716, 0.1423], ["H", "1a", 0.5431, 0.2034, 0.7495], ["H", "1a", 0.6539, 0.7961, 0.2648], ["H", "1a", 0.7729, 0.3199, 0.198], ["P", "1a", 0.4907, 0.0093, 0.0323], ["S", "1a", 0.1596, 0.9533, 0.5003], ["S", "1a", 0.5641, 0.4569, 0.4256], ["S", "1a", 0.897, 0.5168, 0.9532], ["O", "1a", 0.0128, 0.587, 0.0682], ["O", "1a", 0.0021, 0.4734, 0.8035], ["O", "1a", 0.0523, -0.0111, 0.6528], ["O", "1a", 0.0474, 0.8799, 0.3847], ["O", "1a", 0.2131, 0.1572, 0.3771], ["O", "1a", 0.3332, 0.8402, 0.5579], ["O", "1a", 0.3659, 0.1635, 0.063], ["O", "1a", 0.376, 0.839, 0.0347], ["O", "1a", 0.422, 0.5221, 0.2771], ["O", "1a", 0.4675, 0.3894, 0.6086], ["O", "1a", 0.594, 0.0786, 0.8397], ["O", "1a", 0.6501, 0.9333, 0.1764], ["O", "1a", 0.6803, 0.6161, 0.4177], ["O", "1a", 0.6872, 0.3016, 0.3997], ["O", "1a", 0.7271, 0.6358, 0.893], ["O", "1a", 0.8342, 0.3157, 0.0782]], "relaxed_in": "r²SCAN", "starting_structure": "a calculated one from the Materials Project"}, "ground_state": {"method": "r²SCAN", "program": "dft", "energy_above_hull_meV_per_atom": 0, "band_gap_eV": 6.17, "magnetic_order": "none"}, "notes_on_the_results": {"notes": ["With 2% less and more volume (steps of 0.02 in ln V), and the shape and atoms relaxed, the pressure changes by +0.53 and −0.48 GPa, which is a bulk modulus of 25.2 GPa. Each 1% of volume changes a by 0.44%, b by 0.39% and c by 0.25%, and the angles too.", "The r²SCAN gap changes by +75 meV when squeezed and by −74 meV when stretched, so dE/d ln V is −3.74 eV and dE/dP is 148.2 meV per GPa.", "The least direct gap changes by +76 meV when squeezed and by −74 meV when stretched, so its dE/d ln V is −3.75 eV and its dE/dP is 148.7 meV per GPa."]}, "run_times": {"this_property": ["r²SCAN relaxation in a fixed cell, 9 runs (29 atoms, 120 k-points): from 37 s (5 steps) to 79 s (8 steps) on 16 vCPUs (AMD EPYC), summing to 8.4 min.", "r²SCAN single point with band energies, 3 runs (29 atoms, 24 k-points, bands at 50 k-points): 10 to 12 s each on 16 vCPUs, summing to 32 s.", "Together these used 2.4 vCPU-hours."]}}